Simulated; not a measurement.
{"formula": "Cd2GeO4", "space_group": "Pnma", "property": "relaxed structure and ground state", "method": {"name": "BLYP", "program": "dft", "in_general": "The crystal is relaxed with density functional theory in a plane-wave PAW code, using BLYP, a GGA functional, with spin. DFT starts from a learned potential's guess (PET-MAD or PET-OMat) where that lies near the starting structure, and from the starting structure too where the guess goes far. A few collinear magnetic orders are tried wherever a moment survives, and the relaxation keeps the starting symmetry unless such an order lowers it. All this is at 0 K, for perfectly ordered crystals, without zero-point energy, spin–orbit coupling, a Hubbard U or long-range dispersion forces."}, "structure": {"cell": {"a": 11.534, "b": 6.756, "c": 5.333}, "sites": [["Cd", "4a", 0, 0, 0], ["Cd", "4c", 0.2185, 0.25, 0.49], ["Ge", "4c", 0.4018, 0.25, 0.9341], ["O", "4c", 0.0456, 0.25, 0.7108], ["O", "4c", 0.4029, 0.25, 0.267], ["O", "8d", 0.1641, 0.5399, 0.2813]], "relaxed_in": "BLYP", "starting_structure": "a measured one from the Crystallography Open Database", "before_relaxation": {"space_group": "Pnma", "cell": {"a": 11.12, "b": 6.57, "c": 5.19}, "sites": [["Cd", "4a", 0, 0, 0], ["Cd", "4c", 0.221, 0.25, 0.478], ["Ge", "4c", 0.4, 0.25, 0.93], ["O", "4c", 0.041, 0.25, 0.706], ["O", "4c", 0.4, 0.25, 0.254], ["O", "8d", 0.164, 0.528, 0.276]]}}, "values": {"volume_Å3_per_atom": 14.84, "density_g_per_cm3": 5.78, "formation_energy_eV_per_atom": -1.386, "band_gap_eV": 1.04, "least_direct_gap_eV": 1.04, "magnetic_order": "none"}, "measured": ["Measured at an unlisted temperature: a = 11.120 Å, b = 6.570 Å and c = 5.190 Å (Kristallografiya 17, 217, 1972; COD 1525661). The relaxed volume is 9.6% larger. In the measured cell, the relaxed fractional coordinates put every atom within 0.09 Å of its measured place."], "notes_on_the_results": {"notes": ["Relaxed Cd₂GeO₄: space group Pnma, 28 atoms in the primitive cell, 14.84 Å³ per atom, 5.78 g/cm³", "Neighbours: Cd1 has 6 O (2 at 2.35, 2 at 2.38 and 2 at 2.43 Å) [CdO₆ octahedron, angles 72 to 108°]. Cd2 has 6 O at 2.32 to 2.50 Å [CdO₆ octahedron, angles 69 to 114°]. Ge has 4 O (1 at 1.78, 2 at 1.80 and 1 at 1.83 Å) [GeO₄ tetrahedron, angles 101 to 117°]. O1 has 1 Ge at 1.83 Å and 3 Cd (1 at 2.32 and 2 at 2.35 Å). O2 has 1 Ge at 1.78 Å and 3 Cd (2 at 2.38 and 1 at 2.44 Å). O3 has 1 Ge at 1.80 Å and 3 Cd (1 at 2.34, 1 at 2.43 and 1 at 2.50 Å). The shortest Cd–Ge distance is 3.08 Å and Cd–Cd 3.38 Å.", "Formation energy: −1.386 eV per atom, from hcp Cd (space group P6_3/mmc), Ge (space group Fd-3m) and O₂ molecules.", "Magnetism: no moments survive from a start with parallel spins.", "Band gap (BLYP): 1.04 eV, direct, at Γ."]}, "run_times": {"this_calculation": ["The learned potential PET-MAD, first guess at the structure, which DFT may not use (28 atoms): 11 s on 4 vCPUs (AMD EPYC).", "BLYP single point, 2 runs (28 atoms): 17 s (108 k-points) and 38 s (24 k-points, spin-polarised) on 4 vCPUs.", "BLYP relaxation (28 atoms, 24 k-points, 6 steps): 16 s on 4 vCPUs (AMD EPYC).", "BLYP single point with band energies (28 atoms, 24 k-points, bands at 62 k-points): 9 s on 16 vCPUs (AMD EPYC).", "BLYP single point with band energies (28 atoms, 24 k-points, bands at 14 k-points): 24 s on 4 vCPUs (Intel Xeon).", "Together these used 9.5 vCPU-minutes."]}}